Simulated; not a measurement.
{"formula": "RhZnAl4", "space_group": "I4_1/amd", "property": "electric field gradients and quadrupole couplings", "method": {"name": "r²SCAN", "program": "dft", "known_error": "In our tests on 74 crystals, 83 quadrupole couplings of various elements lay typically 10% from the measured ones, and within 25% four times in five, though small ones can be far off."}, "notes": ["The gradients are for atoms at rest. Vzz is the tensor's principal value of largest size. A coupling is the size of eQVzz/h, for the isotope's tabulated quadrupole moment Q (Stone, IAEA, INDC(NDS)-0833, 2021)."], "caution": "Some of these results are doubtful; see the notes after them.", "values": {"sites": {"Rh": {"Vzz_1e21_V_per_m2": -0.42, "asymmetry": 0.0}, "Zn": {"Vzz_1e21_V_per_m2": 0.6, "asymmetry": 0.0, "isotope": "67Zn", "quadrupole_coupling_size_MHz": 1.76, "highest_NQR_line_MHz": 0.527}, "Al": {"Vzz_1e21_V_per_m2": -1.69, "asymmetry": 0.88, "Vzz_axis": "at 34° to its shortest bond (to Rh)", "isotope": "27Al", "quadrupole_coupling_size_MHz": 6.0, "highest_NQR_line_MHz": 1.62}}}, "structure": {"origin_choice": 2, "cell": {"a": 5.895, "c": 11.711}, "sites": [["Rh", "4a", 0, 0.75, 0.125], ["Zn", "4b", 0, 0.25, 0.375], ["Al", "16f", 0.2384, 0, 0]], "relaxed_in": "r²SCAN", "starting_structure": "a calculated one from the Alexandria database"}, "ground_state": {"method": "r²SCAN", "program": "dft", "energy_above_hull_meV_per_atom": 65, "magnetic_order": "none"}, "notes_on_the_results": {"notes": ["By Löwdin's projections, Al's p orbital along the axis of Vzz holds 0.73 electrons, and the two across it 0.73 each on average. These counts move charge from anions to cations, so they compare only between sites with like neighbours, and to about 0.03 electron. In our tests an imbalance of under 0.2 electron followed the gradient poorly.", "At Rh and Zn, a coarser mesh of k-points may change the gradient by up to a quarter, or by 0.04 × 10²¹ V/m² where it is small.", "Where the asymmetry is near 1, Vzz's sign and axis say little."]}, "run_times": {"this_property": ["r²SCAN single point with electric field gradients (12 atoms, 972 k-points): 8 s on 16 vCPUs (Intel Xeon).", "r²SCAN single point with electric field gradients (12 atoms, 432 k-points): 19 s on 4 vCPUs (Intel Xeon).", "r²SCAN single point (12 atoms, 432 k-points): 28 s on 4 vCPUs (Intel Xeon).", "Together these used 5.3 vCPU-minutes."]}}